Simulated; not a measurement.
{"formula": "InIrSe3", "space_group": "C2/m", "property": "electric field gradients and quadrupole couplings", "method": {"name": "r²SCAN+rVV10", "program": "dft", "known_error": "These runs use's own PAW data, which differ from the ground state's."}, "notes": ["The gradients are for atoms at rest. Vzz is the tensor's principal value of largest size. A coupling is the size of eQVzz/h, for the isotope's tabulated quadrupole moment Q (Stone, IAEA, INDC(NDS)-0833, 2021). A site's number counts its element's sites in the structure's order.", "Spin–orbit coupling is left out, which can move the gradients at and beside In and Ir. In our tests it moved some heavy elements' by next to nothing, and Bi's in Bi₂Se₃ by over half."], "caution": "The crystal's structure or ground state is in some doubt; see the notes after the results.", "structure": {"cell": {"a": 6.665, "b": 11.202, "c": 6.831, "beta": 110.91}, "sites": [["In", "2a", 0, 0, 0], ["In", "2d", 0, 0.5, 0.5], ["Ir", "4g", 0, 0.3363, 0], ["Se", "4i", 0.2924, 0, 0.7803], ["Se", "8j", 0.2378, 0.3239, 0.7879]], "relaxed_in": "r²SCAN+rVV10", "starting_structure": "a calculated one from the Alexandria database"}, "values": {"sites": {"In1": {"Vzz_1e21_V_per_m2": 19.4, "asymmetry": 0.18, "isotope": "115In", "quadrupole_coupling_size_MHz": 362, "highest_NQR_line_MHz": 60.1}, "In2": {"Vzz_1e21_V_per_m2": -9.08, "asymmetry": 0.23, "isotope": "115In", "quadrupole_coupling_size_MHz": 169, "highest_NQR_line_MHz": 28.1}, "Ir": {"Vzz_1e21_V_per_m2": -11.9, "asymmetry": 0.67, "Vzz_axis": "at 81° to its shortest bond (to Se)", "isotope": "191Ir", "quadrupole_coupling_size_MHz": 235, "highest_NQR_line_MHz": 126}, "Se1": {"Vzz_1e21_V_per_m2": -8.59, "asymmetry": 0.01}, "Se2": {"Vzz_1e21_V_per_m2": -12.1, "asymmetry": 0.49}}}, "ground_state": {"method": "r²SCAN+rVV10", "program": "dft", "energy_above_hull_meV_per_atom": 58, "magnetic_order": "none"}, "notes_on_the_results": {"notes": ["By Löwdin's projections in the DFT code, Ir's d orbitals hold 7.92 electrons, and dxy + dx²−y² − (dxz + dyz)/2 − dz² is −0.04, with z along the axis of Vzz. These counts move charge from anions to cations, so they compare only between sites with like neighbours, and to about 0.03 electron. A positive imbalance makes Vzz more positive, but uneven p orbitals, which aren't counted, often outweigh it.", "The gradient at Ir is less sure than the known error says.", "The remaining notes are on the crystal's structure and ground state.", "In r²SCAN+rVV10, a gap as narrow as this crystal's is often half the real one, or less."]}, "run_times": {"this_property": ["r²SCAN+rVV10 single point with electric field gradients (10 atoms, 180 k-points): 26 s on 4 vCPUs (Intel Xeon).", "r²SCAN+rVV10 single point (10 atoms, 180 k-points): 16 s on 16 vCPUs (AMD EPYC).", "Together these used 6.0 vCPU-minutes."]}}